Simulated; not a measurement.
{"formula": "Ba4Sn3O10", "space_group": "I4/mmm", "property": "point defect", "of": {"defect": "K on Ba's site", "site": ["Ba", "4e", 0, 0, 0.2969]}, "method": {"name": "DD-RSH-CAM supercell at one k-point, with the atoms held where r²SCAN left them after a search in PBEsol, and corrected for its size", "program": "VASP 6.6.1, with our DFT code for the band gap and the permittivities, and pydefect 0.10.1 for the correction", "known_error": "Four deep acceptors' levels were 0.4 to 1.2 eV deeper than measured."}, "notes": ["Charges from +1 to −1 were calculated, in a supercell of 85 atoms whose images lie 9.3 Å apart. There, at one mean-value k-point, away from Γ, VASP relaxed eleven defect structures with PBEsol, and then, with r²SCAN, the best at each charge that the defect held. A relaxation stops, often at its first step in the second functional, once it is predicted to gain under 4 meV more in the first or 8 meV in the second, and that gain is counted. One that runs out of steps may have up to 50 meV left. The size correction (after Kumagai and Oba) uses a static permittivity of 14.9 to 18.6 by axis. Of two sites it is on the one that is lowest at a charge of −1, by 0.27 eV in PBEsol. Its other charges were started only there, and on another site its levels may differ.", "VASP then ran DD-RSH-CAM on three of the defect's structures and on the perfect cell, with the atoms held. Those are the states that were stable in r²SCAN or might become so, and the hybrid hasn't tested any other charge. The valence-band top is the perfect cell's highest level, moved by r²SCAN's step from its k-point to the true top, and the gap of 4.4 eV is DD-RSH-CAM's by our DFT code. These values leave out spin–orbit coupling, which hardly changes the ground state's gap. DD-RSH-CAM's share of exact exchange falls from 100% at short range to 24% at long range, which is the inverse of the crystal's electronic permittivity, and is half way between at 0.3 Å.", "This K has no valence electron left to give once the defect's charge is −1, so at +1 the further holes are on the host's atoms. Only the nearest neighbours are listed, so longer bonds may be left out.", "The remaining notes are on the crystal's structure and ground state.", "The gap of an oxide of Zn, Cd, In or tetravalent Sn in r²SCAN is often half the real one."], "caution": "Some of these results are doubtful; see the notes after them.", "structure": {"cell": {"a": 4.143, "c": 29.83}, "sites": [["Ba", "4e", 0, 0, 0.2969], ["Ba", "4e", 0, 0, 0.4313], ["Sn", "2a", 0, 0, 0], ["Sn", "4e", 0, 0, 0.1387], ["O", "4c", 0, 0.5, 0], ["O", "4e", 0, 0, 0.0692], ["O", "4e", 0, 0, 0.2078], ["O", "8g", 0, 0.5, 0.1379]], "relaxed_in": "r²SCAN", "starting_structure": "a calculated one from the Alexandria database"}, "values": {"host_band_gap_eV": 4.41, "stable_charges": [1, 0, -1], "further_charges_may_be_stable": true, "transition_levels": [{"charges": "+1/0", "above_valence_band_eV": 1.07, "below_conduction_band_eV": 3.34}, {"charges": "0/-1", "above_valence_band_eV": 1.67, "below_conduction_band_eV": 2.75}]}, "ground_state": {"method": "r²SCAN", "program": "our DFT code", "energy_above_hull_meV_per_atom": 0, "magnetic_order": "none"}, "notes_on_the_results": {"notes": ["As the Fermi level rises through the gap, the defect's charge goes from +1 to 0, then −1. (+1/0) lies 1.07 eV above the valence-band top and 3.34 eV below the conduction-band bottom. (0/−1) lies 1.67 eV above the valence-band top and 2.75 eV below the conduction-band bottom.", "Counting from the valence-band top, the study from r²SCAN's energies, in HSE06's gap of 3.1 eV, has (0/−1) at 0.71 eV. That puts (0/−1) 2.42 eV below HSE06's conduction-band bottom. That study's energy at a charge of 0 isn't plain r²SCAN's, whose self-interaction tends to spread a carrier. The trapped hole's energy is taken from its orbital, as calculated in the same structure without that carrier.", "At a charge of −1, it has 9 O at 2.70 to 3.02 Å, where Ba had 9 O at 2.66 to 2.93 Å. At a charge of 0, with one unpaired electron and 86% of the atoms' spin on one O, it has 9 O at 2.70 to 3.09 Å, where Ba had 9 O at 2.66 to 2.93 Å. At a charge of +1, it has 9 O at 2.82 to 3.17 Å, where Ba had 9 O at 2.66 to 2.93 Å, and one O atom has moved 1.0 Å off its site, and two O have formed a bond of 1.57 Å.", "At a charge of 0, DD-RSH-CAM leaves a force of 1.3 eV/Å, net of any in the perfect cell, on an atom, so that state might gain up to some tenths of an eV by relaxing. With self-interaction taken out, the study in r²SCAN traps a hole 0.71 eV from the valence-band top, at a charge of 0. Methods can differ by half an eV or more on such a carrier, even on one structure.", "No starting structure put a second hole into the first one's distortion, so a state with two may lie lower than any here, which would deepen its level or add one.", "In the study in r²SCAN, the last hole at a charge of +1 is bound hardly more deeply, if at all, than one that traps itself in the perfect crystal, which gains 0.38 eV with its self-interaction avoided. So it may belong or pass to the host, and that charge may not be stable. In our tests on nine oxides of Zn, Cd or main-group metals, DD-RSH-CAM's gap was always wider than the measured one, by 0.7 eV on average. So this gap may be too wide, and levels may lie nearer one edge or both than is given."]}, "run_times": {"this_property": ["Our DFT code, r²SCAN DFPT permittivity and Born charges with their ground state (17 atoms, 81 k-points, further k-points of its own for the field's response): 18 s on 16 vCPUs (AMD EPYC).", "Our DFT code, RPA@r²SCAN dielectric matrix at one q-point with its ground state (17 atoms, 9 k-points, 1,068 empty bands, 150 eV screening cutoff): 47 s on 16 vCPUs (AMD EPYC).", "Our DFT code, DD-RSH-CAM single point (17 atoms, 49 k-points): 71 s on 16 vCPUs (AMD EPYC).", "Our DFT code, DD-RSH-CAM's screened stand-in single point with band energies (17 atoms, 49 k-points, bands at 2 k-points): 2.1 min on 16 vCPUs (AMD EPYC).", "Our DFT code, r²SCAN single point (17 atoms, 49 k-points): 8 s on 4 vCPUs (AMD EPYC).", "Our DFT code, HSE06 single point with band energies (17 atoms, 49 k-points, bands at 2 k-points): 71 s on 16 vCPUs (AMD EPYC).", "Our DFT code, r²SCAN single point with band energies (17 atoms, 81 k-points, bands at 4 k-points): 13 s on 4 vCPUs (AMD EPYC).", "Our DFT code, r²SCAN DFPT Γ-point phonons, permittivity and Born charges with their ground state (17 atoms, 81 k-points, further k-points of its own for the field's response): 46 s on 16 vCPUs (AMD EPYC).", "pydefect, finite-size charge corrections, 20 runs: 2 to 4 s each on 4 vCPUs (AMD EPYC), summing to 53 s.", "Its runs, timed or not, include those on the perfect crystal, and the semilocal search for the defect's structures."]}}